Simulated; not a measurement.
{"formula": "CsK2Bi", "space_group": "Fm-3m", "property": "orbital make-up of the electronic states", "method": {"name": "r²SCAN+rVV10, with Löwdin's projections of the states", "program": "our DFT code", "known_error": "In our tests on 61 crystals, our DFT code and VASP agreed within 0.05 eV on a centre and 1 point on a share nine times in ten, but another choice of orbitals often changes a share by 10 to 60% of itself, and typically moves a centre by 0.1 eV, or by 0.3 for an early metal's d and 0.7 for a metal's p."}, "notes": ["Our DFT code projects the states on free atoms' orbitals, made orthogonal by Löwdin's method, and our own script averages over energy, so counts and shares are approximate.", "A shell's centre is the mean energy of the middle 80% of its filled states, over all its element's atoms, and its marks are the means around their 10% and 90% points. Its count includes its share of the bonds, so a formally empty shell has one too.", "Energies are from the valence-band top, and states are counted down to −17 eV. A shell may have gaps between its marks, so its centre is a mean and needn't be a level. Weight in a distant band can pull a mark far out, and the centre too.", "The shares of the highest filled and the lowest empty state are means over any states that are degenerate with them. Those within 0.3 eV can differ, since a flatter band nearby can outweigh that state.", "The empty d shell of Cs isn't projected on, so the other atoms' shares take in part of that weight.", "These states are calculated without spin–orbit coupling, which would split Bi 6p and Cs 5p, and could mix or swap the make-up of the band edges.", "The remaining notes are on the crystal's structure and ground state.", "The ground state's two gaps alone don't show whether spin–orbit coupling has inverted the bands.", "Without spin–orbit coupling, the gap in r²SCAN+rVV10 of a compound of Pb, Bi or Po can be far wider than the real one, as it is in PbTe and Bi₂Te₃.", "With spin–orbit coupling a gap in r²SCAN+rVV10 is usually too narrow, unless the bands are inverted, so it needn't be nearer the real one than the gap without."], "caution": "Some of these results are doubtful; see the notes after them.", "values": {"filled_shells": {"Cs 5p": {"electrons_per_atom": 6.0, "centre_eV": -10.16, "lower_mark_eV": -10.2, "upper_mark_eV": -10.1}, "K 3p": {"electrons_per_atom": 6.0, "centre_eV": -14.99, "lower_mark_eV": -15.0, "upper_mark_eV": -14.9}, "Bi 6s": {"electrons_per_atom": 1.8, "centre_eV": -8.95, "lower_mark_eV": -9.1, "upper_mark_eV": -8.9}, "Bi 6p": {"electrons_per_atom": 4.8, "centre_eV": -0.44, "lower_mark_eV": -1.0, "upper_mark_eV": -0.1}}, "shares_within_0.3_eV_of_the_valence_band_top_percent": {"Bi 6p": 90, "the rest": 10}, "shares_within_0.3_eV_of_the_conduction_band_bottom_percent": {"Bi 6s": 21, "Bi 6p": 10, "the rest": 69}, "shares_of_the_highest_filled_state_percent": {"Bi 6p": 94, "the rest": 6}, "shares_of_the_lowest_empty_state_percent": {"Bi 6s": 24, "the rest": 76}}, "structure": {"cell": {"a": 8.688}, "sites": [["Cs", "4a", 0, 0, 0], ["K", "8c", 0.25, 0.25, 0.25], ["Bi", "4b", 0.5, 0.5, 0.5]], "relaxed_in": "r²SCAN+rVV10", "starting_structure": "a calculated one from the Open Quantum Materials Database"}, "ground_state": {"method": "r²SCAN+rVV10", "program": "our DFT code", "energy_above_hull_meV_per_atom": 0, "magnetic_order": "none"}, "notes_on_the_results": {"notes": ["The highest energy at which Cs 5p holds most of the states is −10.09 eV, and the next band begins 0.95 eV above that. The highest energy at which K 3p holds most of the states is −14.89 eV, and the next band begins 4.60 eV above that.", "The rest of the states lies in shells that aren't named, such as most elements' outer s, or in no orbital, as between the atoms. At the conduction-band bottom it is so large that the named shells are a poor description. Most metals' empty p shells aren't projected on, so their neighbours' counts and shares take in part of that weight."]}, "run_times": {"this_property": ["Our DFT code, r²SCAN+rVV10 single point with density of states (4 atoms, 5×5×5 k-mesh, 11×11×11 k-mesh for the density of states): 22 s on 4 vCPUs (Intel Xeon)."]}}